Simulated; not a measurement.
{"material": "MnAs on AlGaN₂(000-1)", "family": "contacts to nitride semiconductors", "design": {"semiconductor": "AlGaN2", "face": "(000-1)", "contact": "MnAs"}, "method": "Our DFT code. The contact is strained by up to 7% to fit the semiconductor's face, in up to eight orientations. For each, the learned potential PET-MAD searches where the two crystals end and how their outer atoms lie. Cells are ranked by its interface energy plus its energy for straining 1 nm of the contact. The lowest four, of those within 0.4 J/m² of the lowest, are relaxed in r²SCAN with PAW at 480 eV. Each alternates semiconductor and contact, with no vacuum and two interfaces, which are searched separately. Unless the face is polar, its barrier is the mean of the two. The electrostatic potential in the semiconductor's middle places the bulk's HSE06 band edges against r²SCAN's Fermi level, and the result is the mean over the cells. A cell's k-mesh is shifted to leave out the zone's centre and its other high-symmetry points, so that r²SCAN's narrow gap holds the Fermi level back less. VASP supplied the edges' small steps from the k-mesh to the true extrema, and the valence edge's rise by spin–orbit coupling.", "check_against_measurements": {"summary": "This method failed its comparison with measurements on such contacts. Against published electron barriers of 13 contacts on GaN and AlN, it was 1.16 eV off (root mean square), though studies of n-type and p-type layers differ by more than that among themselves. Within one study, the difference between two contacts was 1.00 eV off, which is worse than the 0.42 eV of predicting none. AlGaN₂, BN, most compounds and interface energies are unchecked. That comparison came before the search was made to favour stoichiometric faces, and a rerun of most of its cases was still worse than predicting none. The calculated gaps of GaN and AlN are 3.15 and 5.61 eV, against a measured 3.43 (Liu et al., MRS Proceedings) and 6.02 (Physical Review B 82, 075208, 2010). So these values are this method's, and aren't known to be a real contact's.", "properties": {}}, "no_result": "1 of its 1 cells gave no result, as their electrons didn't reach self-consistency, their distances or energies were impossible, or their runs were lost.", "run_times": ["structure search with the learned potential PET-MAD (100 atoms): 455 s on 16 vCPUs (Intel Xeon)."]}